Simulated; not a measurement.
{"material": "amorphous Bi₆₁Al₃₂Ge₇ oxide", "nominal_atomic_percent": {"Al": 12.62, "Bi": 24.06, "Ge": 2.76, "O": 60.55}, "how_its_cells_were_made": "The learned potential PET-MAD-S 1.6 cooled 6 melts of about 100 atoms (starting temperature 3500 to 4100 K) at 78 to 90 K/ps, with its pressure corrected to DFT's, to 45% of their starting temperature, and then to 300 K in a few ps. VASP, in r²SCAN+rVV10 without spin, then relaxed each glass's atoms and volume at 0 K. Springs kept the hot anions from pairing. So fast a quench leaves more disorder than a real glass has, and the composition may really crystallise or unmix.", "cells": 6, "density": {"method": "The volume that VASP's r²SCAN+rVV10 gave after the learned potential's quench.", "known_error": "It was 4% from the measured density (root mean square) in 45 oxide glasses and dense films.", "g_per_cm3": 6.95}, "thermal_conductivity": {"method": "Calculated by the harmonic theory of Allen and Feldman, in r²SCAN+rVV10 without spin, by our plane-wave PAW DFT code. That relaxed each cell's atoms again at its volume, to 0.003 eV/Å, and found its force constants by perturbation theory, at 500 eV and Γ. They were interpolated to 4×4×4 wavevectors, with the long-ranged forces of the Born charges. A mode's diffusivity sums its couplings to the others by the heat flux, and we gave that sum's delta function a Gaussian's standard deviation of 0.94 to 1 meV, which is four spacings of the lower half of the modes. The modes have Bose–Einstein statistics, and the structure is frozen at every temperature. Anharmonicity, the long free paths of sound waves, any electrons' heat and a film's interfaces are left out.", "known_error": "It usually reads low, and it failed its check on films. For about 55 bulk oxide glasses at room temperature, it gave a median 0.8 of the measured value, and 0.65 to 1.1 for eight in ten. About a quarter of those were measured as diffusivities, which we multiplied by our own heat capacities. For 19 oxide and nitride films the median was 0.8 too, but that range was 0.5 to 1.6, and it predicted the changes between one laboratory's films no better than assuming none. In–Zn and In–Ga–Zn oxides read 0.45 to 0.75, and no oxide of Hf or Zr could be checked. Other temperatures are nearly unchecked, and the cold values can be much lower still, as Si₃N₄'s was at 100 K.", "numerical_tests": "In tests on three to fourteen oxide cells each, other k-points, a higher cutoff or HSE06 moved the value at 300 K by under 2%. Twice the atoms moved Al₂O₃'s by 2%, and SiO₂'s by −1 ± 8%. VASP's force constants, with our own sum, agreed within 3% in two cells.", "cautions": ["Some of these results are doubtful; see the notes after them."], "at_300_k_w_per_m_k": 0.516, "its_standard_error_over_the_cells": 0.006, "by_cell_at_300_k_w_per_m_k": {"1": 0.531, "2": 0.507, "3": 0.522, "4": 0.511, "5": 0.496, "6": 0.528}, "thermal_diffusivity_at_300_k_mm2_per_s": 0.252, "by_temperature_w_per_m_k": {"100 K": 0.279, "150 K": 0.372, "200 K": 0.438, "250 K": 0.484, "300 K": 0.516, "400 K": 0.556, "500 K": 0.578, "600 K": 0.592}, "notes_on_the_results": {"cautions": ["In cell 4, some interpolated modes away from Γ are imaginary, and are left out."]}}, "minimum_thermal_conductivity": {"method": "Cahill and Pohl's formula, for comparison, with the speeds of sound from Voigt's averages of VASP's r²SCAN+rVV10 elastic constants. For those a learned potential proposed how the ions follow a strain.", "known_error": "For about 75 oxides and nitrides, the value at 300 K was a median 1.0 times the measured one, and 0.7 to 1.6 for eight in ten. Such cells' Young's moduli average about a fifth under the measured ones, so the speeds are probably a tenth low.", "longitudinal_and_transverse_speeds_km_per_s": [3.24, 1.79], "at_300_k_w_per_m_k": 0.58, "at_high_temperature_w_per_m_k": 0.61}, "thermodynamics": {"method": "Our harmonic sums over the same r²SCAN+rVV10 modes of our DFT code, at constant volume.", "known_error": "They weren't checked against measurements. They leave out anharmonicity, expansion, the glass transition and the configurational entropy.", "heat_capacity_j_per_g_k": {"100 K": 0.145, "150 K": 0.199, "200 K": 0.24, "250 K": 0.272, "300 K": 0.295, "400 K": 0.325, "500 K": 0.343, "600 K": 0.354}, "vibrational_entropy_at_300_k_j_per_k_and_mole_of_atoms": 24.0, "zero_point_energy_mev_per_atom": 64.0}, "vibrations": {"method": "Our sums over the same harmonic r²SCAN+rVV10 modes and Allen–Feldman diffusivities of our DFT code, with the cells pooled. A participation ratio is 1 where all atoms share a mode's energy equally.", "known_error": "They weren't checked against measurements. In four cells of various glasses, VASP's wavenumbers agreed within about 5 cm⁻¹ (root mean square). So small a cell describes the lowest band poorly, and overstates a localised mode's participation ratio.", "columns": ["per cent of the modes", "their mean diffusivity in mm²/s", "per cent of the conductivity at 300 K", "their mean participation ratio at Γ", "per cent of the infrared intensity at Γ, by the Born charges of every cell"], "by_wavenumber_per_cm": {"0 to 100": [18.4, 0.316, 29.7, 0.21, 2.1], "100 to 200": [17.7, 0.223, 19.4, 0.33, 10.8], "200 to 300": [14.0, 0.278, 17.7, 0.34, 12.1], "300 to 400": [13.0, 0.277, 14.7, 0.33, 15.6], "400 to 500": [10.7, 0.238, 9.0, 0.26, 15.0], "500 to 600": [8.1, 0.204, 4.9, 0.2, 12.6], "600 to 700": [6.7, 0.126, 2.1, 0.13, 10.8], "700 to 800": [6.8, 0.129, 1.7, 0.11, 12.1], "800 to 900": [3.9, 0.101, 0.6, 0.06, 7.2], "900 to 1000": [0.7, 0.022, 0.0, 0.02, 1.4], "1000 to 1100": [0.1, 0.031, 0.0, 0.02, 0.2]}}, "dielectric_response": {"method": "Perturbation theory in r²SCAN+rVV10 by our DFT code, on a shifted 2×2×2 mesh, with the ions' part from the harmonic modes at Γ. One soft mode can dominate that part in a cell, so these are medians over every cell.", "known_error": "These weren't themselves checked against measurements. In 356 oxide cells both constants were a median 2% above those of a method in VASP, whose static constant erred by about 25% against measured oxides. That one was 1.6 to 1.8 times too high for five of nine films with much La or Zr, and only 0.4 to 0.6 of the four highest measured constants, those of Nb₂O₅, SrTa₂O₆, LaLuO₃ and a bismuth borate.", "electronic_dielectric_constant": 4.36, "static_dielectric_constant": 20.6, "mean_born_charges_e": {"Al": 2.78, "Bi": 3.89, "Ge": 3.39, "O": -2.28}}, "run_times": ["r²SCAN+rVV10 relaxation, perturbation theory with a field and Allen–Feldman sums in our DFT code, 6 runs (99 to 104 atoms): 626 to 721 s each on 16 vCPUs (AMD EPYC)."]}